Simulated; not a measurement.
{"formula": "Cu2ZnGeS4", "space_group": "Pmn2_1", "property": "point defect", "of": {"defect": "Al on Ge's site"}, "method": {"name": "HSE06 supercell at one k-point, with the atoms held where r²SCAN left them after a search in PBEsol, and corrected for its size", "program": "VASP 6.6.1, with our DFT code for the band gap and the permittivities, and pydefect 0.10.1 for the correction", "known_error": "Only two deep acceptors' levels were checked, which were 0.06 and 0.13 eV deeper than measured."}, "notes": ["Charges from +1 to −1 were calculated, in a supercell of 64 atoms whose images lie 11.6 Å apart. There, at one mean-value k-point, away from Γ, VASP relaxed six defect structures with PBEsol, and then, with r²SCAN, the best at each charge that the defect held. A relaxation stops, often at its first step in the second functional, once it is predicted to gain under 4 meV more in the first or 8 meV in the second, and that gain is counted. One that runs out of steps may have up to 50 meV left. The size correction (after Kumagai and Oba) uses a static permittivity of 9.3 to 10.2 by axis.", "Only the nearest neighbours are listed, so longer bonds may be left out.", "A shallow level's depth isn't the hybrid's own, since the model takes its mass and permittivity from the study in r²SCAN.", "The remaining notes are on the crystal's structure and ground state.", "A real form can lie above another if it is made at high pressure or temperature. DFT can also misrank two forms, as r²SCAN puts rutile above anatase, and hcp Co above bcc.", "r²SCAN puts Cu's and Ag's filled d levels too high, so such a compound's gap is typically 0.6 to 1.1 eV too narrow, and can close."], "caution": "Some of these results are doubtful; see the notes after them.", "values": {"host_band_gap_eV": 1.77, "stable_charges": [0, -1], "transition_levels": [{"charges": "0/-1", "above_valence_band_eV": 0.09, "below_conduction_band_eV": 1.68, "kind": "shallow acceptor"}]}, "structure": {"cell": {"a": 7.414, "b": 6.482, "c": 6.17}, "sites": [["Cu", "4b", 0.2492, 0.17, 0], ["Zn", "2a", 0, 0.3437, 0.4924], ["Ge", "2a", 0, 0.6672, 0.9924], ["S", "2a", 0, 0.341, 0.8723], ["S", "2a", 0, 0.678, 0.3571], ["S", "4b", 0.2441, 0.8379, 0.8686]], "relaxed_in": "r²SCAN", "starting_structure": "a calculated one from the Materials Project"}, "ground_state": {"method": "r²SCAN", "program": "our DFT code", "energy_above_hull_meV_per_atom": 6, "magnetic_order": "none"}, "notes_on_the_results": {"notes": ["VASP then ran HSE06 on two of the defect's structures and on the perfect cell, with the atoms held. Those are the states that were stable in r²SCAN or might become so, and the hybrid hasn't tested any other charge. The valence-band top is the perfect cell's highest level, moved by r²SCAN's step from its k-point to the true top, and the gap of 1.8 eV is HSE06's by our DFT code.", "As the Fermi level rises through the gap, the defect's charge goes from 0 to −1. (0/−1) is shallow: no deeper state of its hole was found, and a hydrogen-like model with a calculated band mass of 0.64 free-electron masses binds it by roughly 0.091 eV. No positive state was found to be stable in the gap.", "Counting from the valence-band top, the study from r²SCAN's energies, in the same gap, has (0/−1) shallow, about 0.091 eV from the valence-band top by a hydrogen-like model.", "At a charge of −1, it has 4 S at 2.24 Å, where Ge had 4 S at 2.25 Å.", "In HSE06 some of the charge is in a band at a charge of 0, so that state is left out.", "These further numbers aren't settled. A state at a charge of 0 isn't counted, since some of the charge is in a band. If it is counted, then by HSE06's own states, at 0 and −1, (0/−1) lies 0.20 eV above the valence-band top. The energy of so spread a hole depends on the cell. At its one k-point, the perfect crystal's highest filled level lies 0.15 eV below the valence-band top, and the hole gains up to 0.11 eV by exchange with itself.", "The remaining notes are on the crystal's structure and ground state.", "The crystal lies 6 meV per atom above another structure of this formula, one from our own calculations in space group I-4."]}, "run_times": {"this_property": ["Our DFT code, r²SCAN single point (16 atoms, 36 k-points): 16 s on 4 vCPUs (AMD EPYC).", "Our DFT code, HSE06 single point with band energies (16 atoms, 54 k-points, bands at 1 k-point): 2.0 min on 16 vCPUs (AMD EPYC).", "Our DFT code, r²SCAN single point with band energies (16 atoms, 64 k-points, bands at 4 k-points): 22 s on 4 vCPUs (AMD EPYC).", "Our DFT code, r²SCAN DFPT Γ-point phonons, permittivity and Born charges with their ground state (16 atoms, 96 k-points, 294-point k-mesh for the density and further k-points of its own for the field's response): 3.4 min on 16 vCPUs (AMD EPYC).", "pydefect, finite-size charge corrections, 6 runs: 2 to 3 s each on 4 vCPUs, summing to 15 s.", "Its runs, timed or not, include those on the perfect crystal, and the semilocal search for the defect's structures."]}}